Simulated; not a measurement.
{"formula": "Ce(AsO4)Br", "space_group": "C2/m", "property": "Bader charges", "method": {"name": "r²SCAN, with Bader's analysis of the density", "program": "our DFT code", "known_error": "In our tests on over 100 crystals, our DFT code's and VASP's mean charges of an element differed by 0.01 e in the median, and by about 0.3 e at most, in perchlorates, where our DFT code's match a calculation with all the electrons."}, "notes": ["A Bader charge is not an oxidation state: in a salt it's usually smaller, and in an alloy it also counts how the atoms share the space.", "Our own script averages the atoms' charges, and gives any maximum of the density on a bond between two like atoms of a non-metal or metalloid to those atoms."], "values": {"mean_charges_e": {"Ce": 2.45, "As": 2.88, "O": -1.21, "Br": -0.51}, "mean_basin_volumes_Å3": {"Ce": 16.0, "As": 7.7, "O": 15.4, "Br": 33.0}}, "structure": {"cell": {"a": 10.323, "b": 7.041, "c": 6.756, "beta": 105.21}, "sites": [["Ce", "4i", 0.2443, 0, 0.1459], ["As", "4i", 0.3654, 0, 0.7342], ["O", "4i", 0.2901, 0, 0.4833], ["O", "4i", 0.4681, 0, 0.2217], ["O", "8j", 0.1908, 0.3169, 0.1447], ["Br", "4i", 0.0183, 0, 0.7585]], "relaxed_in": "r²SCAN", "starting_structure": "a calculated one from the Alexandria database"}, "ground_state": {"method": "r²SCAN", "program": "our DFT code", "energy_above_hull_meV_per_atom": 0, "magnetic_order": "none"}, "notes_on_the_results": {"notes": ["The remaining notes are on the crystal's structure and ground state.", "At its size, the gap in r²SCAN is typically 20 to 40% too narrow, by our tests, and can be under half the real one."]}, "run_times": {"this_property": ["Our DFT code, r²SCAN single point with Bader charges (14 atoms, 180 k-points): 37 s on 16 vCPUs (Intel Xeon)."]}}